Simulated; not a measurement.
{"formula": "Na14Zn2S9", "space_group": "P-3", "property": "refractive index and optical absorption", "method": {"name": "r²SCAN by independent particles, moved to HSE06's gap, without excitons, local fields, phonons or spin–orbit coupling", "program": "dft", "known_error": "In our tests on 54 crystals with direct gaps over 1.2 eV, it missed the refractive index measured below the gap by 3% on average, while Abbe numbers were about a quarter too high, and absorption near the edge was often only half the measured."}, "notes": ["The onsets share the error of HSE06's gap. In our tests on 150 semiconductors to which it gave 1 to 4 eV, HSE06 missed the measured gap by 0.3 eV on average, and was up to about 1 eV too narrow in ionic ones.", "The remaining notes are on the crystal's structure and ground state.", "The gap in r²SCAN is typically 20 to 30% too narrow, by our tests."], "values": {"refractive_index_at_long_wavelengths": 1.87, "electronic_permittivity": 3.51, "refractive_index_at_589_nm": 1.95, "refractive_index_at_589_nm_by_polarisation": {"across c": 1.95, "along c": 1.94}, "birefringence_at_long_wavelengths": 0.004, "birefringence_at_589_nm": 0.004, "abbe_number": 16, "onset_of_direct_absorption_at_1_per_μm_eV": 3.43, "onset_above_band_gap_eV": 0.01, "onset_of_direct_absorption_at_10_per_μm_eV": 4.18, "direct_absorption_at_589_nm_per_μm": 0, "efficiency_of_an_ideal_solar_cell_0.5_μm_thick_by_direct_absorption_percent": 1.5}, "structure": {"cell": {"a": 7.793, "c": 10.959}, "sites": [["Na", "2c", 0, 0, 0.2509], ["Na", "6g", 0.0278, 0.3547, 0.0909], ["Na", "6g", 0.0612, 0.6854, 0.4066], ["Zn", "2d", "1/3", "2/3", 0.7398], ["S", "1a", 0, 0, 0], ["S", "2d", "1/3", "2/3", 0.959], ["S", "6g", 0.0588, 0.6959, 0.6639]], "relaxed_in": "r²SCAN", "starting_structure": "a calculated one from the Alexandria database"}, "ground_state": {"method": "r²SCAN", "program": "dft", "energy_above_hull_meV_per_atom": 20, "magnetic_order": "none"}, "notes_on_the_results": {"notes": ["Every transition is moved up by 0.51 eV, which makes the least direct gap 3.41 eV, as in HSE06. That is also its band gap.", "The transition across r²SCAN's least direct gap, at Γ, is allowed: its Kane energy 2|p|²/m is 6.45 eV, as a mean over polarisations (6.3 across c and 6.8 along c). That is summed over the 3 transitions within about 0.03 eV of the lowest.", "The polarisations' onsets lie close together: their spread, from where one reaches 1 per μm to where all do, is 0.01 eV.", "Up to 10 eV, the mean ε₂, smoothed by 0.1 eV, has peaks of 5.1 at 6.0 eV and 5.3 at 8.5 eV."]}, "run_times": {"this_property": ["HSE06 single point with band energies (25 atoms, 18 k-points, bands at 2 k-points): 29 s on 16 vCPUs (AMD EPYC).", "r²SCAN single point with independent-particle optics (25 atoms, 36 k-points, 209 bands, k·p interpolation between the k-points): 2.9 min on 4 vCPUs (Intel Xeon).", "r²SCAN single point with independent-particle optics (25 atoms, 36 k-points, 1 k-point for the optics, 48 empty bands): 58 s on 4 vCPUs (Intel Xeon).", "Together these used 23 vCPU-minutes."]}}